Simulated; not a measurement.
{"formula": "HfTiRu", "space_group": "Amm2", "property": "Mössbauer parameters", "of": {"nucleus": "99Ru"}, "method": {"name": "r²SCAN", "program": "dft", "known_error": "In our tests its isomer shifts missed 11 measured ones by 0.06 mm/s on average, of a range of 1.9."}, "notes": ["The parameters are for atoms at rest. Velocities are for the γ ray of 89.4 keV. The coupling is eQVzz, for the excited level's tabulated quadrupole moment Q of +231 mb (Stone, IAEA, INDC(NDS)-0833, 2021). A site's number counts its element's sites in the structure's order.", "The isomer shift is against Ru metal, from the density at the nucleus by a straight line that is fitted to the measured shifts of 11 sites. Four of those are complex ions, which we calculated in salts of our own choice. We haven't compared this nucleus's calculated couplings with measured ones.", "Spin–orbit coupling is left out, which can move the gradients at and beside Hf. In our tests it moved some heavy elements' by next to nothing, and Bi's in Bi₂Se₃ by over half.", "Where the asymmetry is near 1, the signs and Vzz's axis say little."], "caution": "Some of these results are doubtful; see the notes after them.", "structure": {"cell": {"a": 4.597, "b": 3.194, "c": 13.773}, "sites": [["Hf", "2a", 0, 0, 0], ["Hf", "2b", 0.5, 0, 0.1607], ["Ti", "2a", 0, 0, 0.3184], ["Ti", "2b", 0.5, 0, 0.4673], ["Ru", "2a", 0, 0, 0.6632], ["Ru", "2b", 0.5, 0, 0.8221]], "relaxed_in": "r²SCAN", "starting_structure": "a calculated one from the Alexandria database"}, "values": {"sites": {"Ru1": {"isomer_shift_mm_per_s": 0.01, "quadrupole_coupling_mm_per_s": 0.07, "Vzz_1e21_V_per_m2": 0.88, "asymmetry": 1.0}, "Ru2": {"isomer_shift_mm_per_s": 0.01, "quadrupole_coupling_mm_per_s": -0.39, "Vzz_1e21_V_per_m2": -4.98, "asymmetry": 0.03, "Vzz_axis": "along a"}}, "mean_isomer_shift_mm_per_s": 0.01}, "ground_state": {"method": "r²SCAN", "program": "dft", "energy_above_hull_meV_per_atom": 48, "magnetic_order": "none"}, "notes_on_the_results": {"notes": ["At Ru1 the asymmetry is so near 1 that the quadrupole coupling and Vzz have no sign.", "By Löwdin's projections, Ru1's d orbitals hold 7.43 electrons, and dxy + dx²−y² − (dxz + dyz)/2 − dz² is −0.02, with z along the axis of Vzz; Ru2's d orbitals hold 7.43 electrons, and dxy + dx²−y² − (dxz + dyz)/2 − dz² is −0.01, with z along the axis of Vzz. These counts move charge from anions to cations, so they compare only between sites with like neighbours, and to about 0.03 electron. A positive imbalance makes Vzz more positive, but uneven p orbitals, which aren't counted, often outweigh it."]}, "run_times": {"this_property": ["r²SCAN single point with electric field gradients (6 atoms, 4,200 k-points): 45 s on 16 vCPUs (AMD EPYC).", "r²SCAN single point with electric field gradients (6 atoms, 1,920 k-points): 67 s on 4 vCPUs (AMD EPYC).", "r²SCAN single point (6 atoms, 972 k-points): 41 s on 4 vCPUs (AMD EPYC).", "Together these used 19 vCPU-minutes."]}}